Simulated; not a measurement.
{"material": "amorphous Ta₀.₉Ge₀.₁O₂.₄₅ on GaN", "family": "amorphous insulators on GaN and silicon carbide", "design": {"channel": "GaN", "host": "Ta", "guest": "Ge", "share": 0.1, "nitrogen": 0}, "what": "one cell of amorphous Ta₀.₉Ge₀.₁O₂.₄₅", "formula": "Ta26Ge3O71", "method": "Quenched from the melt with the learned potential PET-MAD, which also gave the vibrations, and relaxed with its cell in r²SCAN (our DFT code). The gap with vibrations is from one snapshot, so its difference from the gap at rest is noisy. A gap is at Γ. It passes over one filled level for every 20 anions, and up to as many empty ones that are spread over fewer than ten atoms. The optical permittivity is from r²SCAN in VASP.", "check_against_measurements": {"summary": "Barriers for holes were compared with 18 photoemission values from three groups, mostly of simple oxides on GaN. A change of insulator within one group's values was 0.63 eV off, against 1.03 eV for predicting no change, but among the metal oxides alone it was hardly better than predicting no change. Barriers for electrons failed the same check (1.6 eV off, no better than no change), and oxynitrides, the interface's own dipole and the other properties are unchecked.", "properties": {"barrier for holes": {"bar": "missed, with an error in a change of 0.63 eV, where 0.5 was allowed and predicting no change gives 1.03", "least_change_taken_as_resolved": "0.65 eV"}}, "failed": {"barrier for electrons": "an error in a change of 1.63 eV, against a bar of 0.50 and 1.60 for predicting no change"}}, "known_limit": "Against 12 measured cases on GaN and SiC, ten of this method's conduction edges were within about 0.8 eV, as often high as low. MgO's was about 3 eV too low, and that of an oxide of Al and Ti 1.5 eV too high. So a change in the barrier for electrons between insulators was no better than predicting none.", "caveats": ["By our own rule, a cell is partly crystallised if its cations' strongest Bragg peak is over half a perfect crystal's. Glassy ones have 0.15 to 0.4 of it, and some lie between.", "The hybrid's gaps of these glasses can miss those of real films by about 2 eV either way. Silica's is 9.9 eV against a measured 8.9 (Afanas'ev and Stesmans, 2000), and MgO's barriers on GaN are 2.3 eV for holes and 0.1 for electrons, against a measured 1.2 and 2.8 (Supardan and colleagues, 2019)."], "quench_ps": 14.4, "partly_crystallised": false, "density_g_cm3": 6.581, "optical_permittivity_zz": 3.918, "gap_ev": {"r2scan": 3.981, "hse06": 5.061, "dielectric_dependent_pbe0": 5.879, "dielectric_dependent_pbe0_with_vibrations": 5.703}, "cations": {"Ge": {"anions_around": 4.0, "median_bond_angstrom": 1.743}, "Ta": {"anions_around": 5.269, "median_bond_angstrom": 1.931}}, "largest_force_left_ev_angstrom": 0.046, "structure_from_learned_potential": {"lattice_angstrom": [[11.498, 0.0, 0.0], [0.0, 11.498, 0.0], [0.0, 0.0, 11.498]], "sites_fractional": [["O", 0.5447, 0.5049, 0.0902], ["Ta", 0.233, 0.5937, 0.8081], ["O", 0.2307, 0.3323, 0.449], ["O", 0.9822, 0.7186, 0.6179], ["Ta", 0.1507, 0.4426, 0.3475], ["O", 0.3208, 0.5233, 0.4358], ["O", 0.1848, 0.4451, 0.7994], ["Ta", 0.4776, 0.0741, 0.5012], ["O", 0.0229, 0.3461, 0.3499], ["O", 0.4745, 0.0674, 0.9571], ["Ta", 0.3677, 0.3752, 0.5338], ["O", 0.4438, 0.9416, 0.1673], ["O", 0.1518, 0.1596, 0.2859], ["O", 0.8333, 0.1871, 0.0197], ["O", 0.7295, 0.529, 0.2343], ["Ta", 0.449, 0.7794, 0.1989], ["Ta", 0.9306, 0.3409, 0.0157], ["Ta", 0.4946, 0.0934, 0.1093], ["O", 0.7311, 0.2502, 0.2449], ["Ta", 0.0218, 0.1729, 0.3858], ["O", 0.004, 0.4879, 0.043], ["O", 0.105, 0.7005, 0.8104], ["O", 0.2192, 0.3708, 0.2091], ["Ge", 0.5967, 0.7999, 0.5321], ["O", 0.3584, 0.7311, 0.3247], ["O", 0.6551, 0.7924, 0.6682], ["O", 0.0699, 0.9356, 0.6653], ["O", 0.7803, 0.3985, 0.0547], ["O", 0.9028, 0.967, 0.1125], ["O", 0.5346, 0.1146, 0.3384], ["O", 0.635, 0.683, 0.8861], ["O", 0.1226, 0.5771, 0.2352], ["Ta", 0.8161, 0.1038, 0.1518], ["O", 0.4991, 0.4681, 0.5999], ["O", 0.7071, 0.3529, 0.4867], ["O", 0.4975, 0.0671, 0.6715], ["O", 0.3207, 0.3224, 0.6721], ["O", 0.0869, 0.0356, 0.4601], ["O", 0.8233, 0.7671, 0.2142], ["O", 0.2075, 0.5998, 0.9811], ["Ta", 0.3929, 0.9847, 0.8072], ["Ta", 0.5192, 0.5934, 0.9459], ["Ge", 0.5324, 0.3144, 0.9158], ["O", 0.6623, 0.0549, 0.1418], ["O", 0.8496, 0.8098, 0.7904], ["O", 0.5814, 0.4536, 0.8794], ["O", 0.3841, 0.3283, 0.9032], ["O", 0.5211, 0.9205, 0.4784], ["Ta", 0.9657, 0.2884, 0.6893], ["Ta", 0.7418, 0.6746, 0.319], ["O", 0.4373, 0.7012, 0.0579], ["O", 0.3583, 0.178, 0.144], ["O", 0.9753, 0.4423, 0.6398], ["O", 0.5527, 0.3662, 0.2985], ["O", 0.0876, 0.551, 0.4662], ["O", 0.1717, 0.2717, 0.9736], ["O", 0.9713, 0.2211, 0.5367], ["Ta", 0.0051, 0.8187, 0.7594], ["Ta", 0.6834, 0.8386, 0.8278], ["O", 0.1666, 0.0558, 0.0791], ["O", 0.5698, 0.2655, 0.0578], ["O", 0.4704, 0.7108, 0.5424], ["Ge", 0.8555, 0.8255, 0.0776], ["O", 0.0154, 0.2533, 0.1264], ["O", 0.1083, 0.2258, 0.732], ["O", 0.6247, 0.5845, 0.4227], ["O", 0.652, 0.1351, 0.529], ["Ta", 0.6716, 0.1366, 0.6998], ["O", 0.3161, 0.0596, 0.4997], ["O", 0.813, 0.2149, 0.6995], ["O", 0.2142, 0.8106, 0.4852], ["O", 0.5958, 0.2324, 0.8051], ["O", 0.9411, 0.3296, 0.8556], ["O", 0.8954, 0.1135, 0.3061], ["Ta", 0.0874, 0.6268, 0.085], ["O", 0.7142, 0.0029, 0.7741], ["O", 0.5941, 0.7392, 0.2416], ["Ta", 0.6528, 0.4069, 0.1602], ["O", 0.0431, 0.9125, 0.8978], ["Ta", 0.6521, 0.493, 0.5462], ["O", 0.7377, 0.8549, 0.9873], ["O", 0.4699, 0.2568, 0.4884], ["O", 0.2649, 0.6326, 0.6433], ["O", 0.3067, 0.9224, 0.683], ["O", 0.8693, 0.6109, 0.4058], ["Ta", 0.2431, 0.2767, 0.8274], ["Ta", 0.1928, 0.9539, 0.5538], ["Ta", 0.1629, 0.916, 0.0072], ["Ta", 0.9467, 0.5808, 0.5476], ["O", 0.7126, 0.7904, 0.4378], ["Ta", 0.63, 0.2473, 0.376], ["O", 0.7811, 0.5582, 0.6177], ["O", 0.3944, 0.6049, 0.8413], ["O", 0.5233, 0.8859, 0.8342], ["O", 0.1571, 0.7923, 0.1105], ["O", 0.2989, 0.9001, 0.9204], ["Ta", 0.322, 0.6779, 0.4923], ["O", 0.3016, 0.1234, 0.8147], ["Ta", 0.1924, 0.2233, 0.1386], ["O", 0.9548, 0.7211, 0.0303]]}, "structure_after_r2scan": {"lattice_angstrom": [[11.509, 0.072, -0.101], [0.072, 11.669, 0.173], [-0.101, 0.173, 11.387]], "sites_fractional": [["O", 0.538, 0.4988, 0.0879], ["Ta", 0.2357, 0.5942, 0.8056], ["O", 0.2271, 0.3327, 0.453], ["O", 0.981, 0.7066, 0.6269], ["Ta", 0.151, 0.4442, 0.346], ["O", 0.3188, 0.5217, 0.4314], ["O", 0.1884, 0.4479, 0.796], ["Ta", 0.4749, 0.0735, 0.5014], ["O", 0.0217, 0.3523, 0.3462], ["O", 0.4816, 0.0678, 0.9574], ["Ta", 0.3686, 0.3741, 0.5322], ["O", 0.4443, 0.9406, 0.1646], ["O", 0.1575, 0.1642, 0.2919], ["O", 0.8385, 0.1905, 0.0275], ["O", 0.7216, 0.5277, 0.235], ["Ta", 0.4406, 0.778, 0.1906], ["Ta", 0.9317, 0.3486, 0.0178], ["Ta", 0.498, 0.0908, 0.1118], ["O", 0.7292, 0.2486, 0.2493], ["Ta", 0.0253, 0.1811, 0.3871], ["O", 0.0028, 0.4948, 0.0374], ["O", 0.1135, 0.7068, 0.8159], ["O", 0.2231, 0.3706, 0.2119], ["Ge", 0.5927, 0.7943, 0.5308], ["O", 0.3468, 0.7291, 0.3144], ["O", 0.6469, 0.7773, 0.6709], ["O", 0.0636, 0.9251, 0.6565], ["O", 0.7815, 0.3997, 0.0608], ["O", 0.9014, 0.9641, 0.1179], ["O", 0.5337, 0.1162, 0.3377], ["O", 0.6401, 0.6824, 0.896], ["O", 0.1241, 0.5787, 0.231], ["Ta", 0.818, 0.1012, 0.1558], ["O", 0.4984, 0.4636, 0.6005], ["O", 0.7043, 0.348, 0.4916], ["O", 0.494, 0.0729, 0.6734], ["O", 0.322, 0.3215, 0.6716], ["O", 0.088, 0.0435, 0.4643], ["O", 0.8143, 0.7616, 0.2097], ["O", 0.2134, 0.5926, 0.9817], ["Ta", 0.3942, 0.9916, 0.8111], ["Ta", 0.5208, 0.5924, 0.9445], ["Ge", 0.5389, 0.3176, 0.9126], ["O", 0.6642, 0.0537, 0.1471], ["O", 0.847, 0.8091, 0.7885], ["O", 0.5859, 0.4561, 0.876], ["O", 0.39, 0.3323, 0.9007], ["O", 0.5243, 0.923, 0.4877], ["Ta", 0.9653, 0.285, 0.6928], ["Ta", 0.7348, 0.6703, 0.3178], ["O", 0.4369, 0.7005, 0.0506], ["O", 0.3621, 0.1767, 0.143], ["O", 0.9795, 0.436, 0.6382], ["O", 0.5512, 0.366, 0.2993], ["O", 0.0875, 0.5515, 0.4637], ["O", 0.1786, 0.2782, 0.9761], ["O", 0.9726, 0.2248, 0.537], ["Ta", 0.0034, 0.8164, 0.7603], ["Ta", 0.6807, 0.8345, 0.8261], ["O", 0.1633, 0.0595, 0.0834], ["O", 0.5745, 0.2665, 0.0576], ["O", 0.4641, 0.7103, 0.5316], ["Ge", 0.8549, 0.8269, 0.0774], ["O", 0.0227, 0.2629, 0.1274], ["O", 0.1087, 0.2264, 0.7393], ["O", 0.6238, 0.579, 0.4259], ["O", 0.6521, 0.1337, 0.5299], ["Ta", 0.6722, 0.1356, 0.7007], ["O", 0.3162, 0.0533, 0.492], ["O", 0.8176, 0.204, 0.7037], ["O", 0.2131, 0.8129, 0.481], ["O", 0.6004, 0.2357, 0.8029], ["O", 0.9376, 0.333, 0.8565], ["O", 0.9019, 0.1178, 0.3061], ["Ta", 0.0913, 0.6287, 0.0783], ["O", 0.7093, 0.9965, 0.7683], ["O", 0.583, 0.7352, 0.2433], ["Ta", 0.6508, 0.4041, 0.1621], ["O", 0.042, 0.9161, 0.8933], ["Ta", 0.6528, 0.486, 0.5514], ["O", 0.7378, 0.8601, 0.9844], ["O", 0.467, 0.2541, 0.4878], ["O", 0.2619, 0.633, 0.6382], ["O", 0.3005, 0.9327, 0.688], ["O", 0.8661, 0.6111, 0.4063], ["Ta", 0.2474, 0.2819, 0.829], ["Ta", 0.193, 0.9512, 0.5529], ["Ta", 0.1601, 0.924, 0.0078], ["Ta", 0.9479, 0.5765, 0.5488], ["O", 0.7061, 0.7843, 0.4356], ["Ta", 0.6286, 0.2451, 0.3791], ["O", 0.7839, 0.548, 0.62], ["O", 0.3971, 0.6069, 0.8351], ["O", 0.5214, 0.886, 0.8336], ["O", 0.1641, 0.7916, 0.1025], ["O", 0.2984, 0.9131, 0.9262], ["Ta", 0.3159, 0.6761, 0.4834], ["O", 0.3073, 0.131, 0.8194], ["Ta", 0.1982, 0.226, 0.142], ["O", 0.9568, 0.7277, 0.0294]]}, "run_times": ["r²SCAN and HSE06 on the channel's crystal in our DFT code (4 atoms): 11 s on 16 vCPUs (Intel Xeon).", "melt, quench and vibrations of the glass with PET-MAD, 6 runs (100 atoms): 2,168 to 2,248 s each on 4 vCPUs (AMD EPYC).", "r²SCAN relaxation of the glass in our DFT code, 6 runs (100 atoms): 132 to 803 s each on 16 vCPUs (AMD EPYC, Intel Xeon).", "levels of the glass in our DFT code, once with HSE06 and twice with dielectric-dependent PBE0, 6 runs (100 atoms): 270 to 568 s each on 16 vCPUs (AMD EPYC, Intel Xeon).", "melt and quench of the insulator on the channel with PET-MAD, 10 runs (284 atoms): 1,130 to 1,879 s each on 16 vCPUs (AMD EPYC).", "r²SCAN relaxation of the stack in our DFT code, 10 runs (374 atoms): 393 to 1,088 s each on 16 vCPUs (AMD EPYC, Intel Xeon)."]}